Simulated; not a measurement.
{"formula": "RbPbSmBr6", "space_group": "P-31c", "property": "relaxed structure and formation energy", "method": {"name": "r²SCAN+rVV10", "program": "Our DFT code, and our DFT code for spin–orbit coupling"}, "notes": ["A learned potential took the relaxation's first steps, and DFT finished it. No distortion of lower symmetry was looked for, except any that an order of spins or orbitals brings, so the crystal may be unstable against one.", "The values with spin–orbit coupling rest on a further run, with no atom moved. All the others leave it out. In our tests on four compounds of Pb, formation energies lay 0.12 eV per atom below measured enthalpies on average without the coupling, and 0.03 below with it.", "The hull is built from a list of measured and predicted phases of these elements, in the same method. Most of those were relaxed by a learned potential and then loosely by DFT, which in a few left the potential's cell as it was.", "Our list of phases has no other structure of this formula, so none was compared.", "Sm is calculated as trivalent, with its 4f electrons held in the core, so their moment and levels are left out. Its PAW file is pslibrary's, regenerated with an added f projector that was set by agreement with VASP.", "The gap in r²SCAN+rVV10 is usually too narrow, unless a real 4f level lies inside it.", "With spin–orbit coupling a gap in r²SCAN+rVV10 is usually too narrow, so it needn't be nearer the real one than the gap without."], "values": {"formation_energy_eV_per_atom": -1.734, "energy_above_hull_meV_per_atom": 50, "band_gap_eV": 4.43, "gap_is_direct": false, "least_direct_gap_eV": 4.45, "density_g_per_cm3": 4.34, "volume_Å3_per_atom": 39.18, "magnetic_order_without_4f_moments": "none", "formation_energy_with_spin_orbit_eV_per_atom": -1.701, "band_gap_with_spin_orbit_eV": 3.63, "least_direct_gap_with_spin_orbit_eV": 3.63, "dimensions_of_bonding": 3, "is_polar": false, "nearest_neighbours_Å": {"Sm–Br": 2.86, "Pb–Br": 3.02, "Rb–Br": 3.38}, "neighbours": {"Rb": "6 Br at 3.38 Å [RbBr₆ octahedron, angles 86 to 94°]", "Pb": "6 Br at 3.02 Å [PbBr₆ octahedron, angles 80 to 97°]", "Sm": "6 Br at 2.86 Å [SmBr₆ octahedron, angles 85 to 97°]", "Br": "1 Sm at 2.86 Å, 1 Pb at 3.02 Å and 1 Rb at 3.38 Å"}, "lowest_mixture_of_other_formulas": [{"formula": "RbPb2Br5", "space_group": "I4/mcm", "share_of_atoms": 0.444, "formation_energy_eV_per_atom": -1.324, "structure_is_from": "the Materials Project"}, {"formula": "SmBr3", "space_group": "Cmcm", "share_of_atoms": 0.333, "formation_energy_eV_per_atom": -2.164, "structure_is_from": "the Materials Project"}, {"formula": "Rb2SmBr5", "space_group": "Pnma", "share_of_atoms": 0.222, "formation_energy_eV_per_atom": -2.136, "structure_is_from": "the Materials Project"}], "energy_above_that_mixture_meV_per_atom": 50}, "structure": {"cell": {"a": 7.659, "c": 13.885}, "sites": [["Rb", "2b", 0, 0, 0], ["Pb", "2c", "1/3", "2/3", 0.25], ["Sm", "2d", "2/3", "1/3", 0.25], ["Br", "12i", 0.0161, 0.3809, 0.6298]], "relaxed_in": "r²SCAN+rVV10", "before_relaxation": {"source": "a calculated one from the Alexandria database", "space_group": "P-31c", "cell": {"a": 7.742, "c": 14.923}, "sites": [["Rb", "2b", 0, 0, 0], ["Pb", "2c", "1/3", "2/3", 0.25], ["Sm", "2d", "2/3", "1/3", 0.25], ["Br", "12i", 0.0175, 0.3796, 0.6377]]}}, "notes_on_the_results": {"notes": ["Through its 6 Br, Pb shares edges with 3 Sm. Through its 6 Br, Sm shares edges with 3 Pb. That count leaves out Rb.", "The formation energy is relative to bcc Rb, fcc Pb, rhombohedral Sm (with weak antiferromagnetic 5d moments in r²SCAN+rVV10; another order or stacking of that metal may lie slightly lower) and solid Br₂.", "Formation energies here have false steps from one lanthanide to the next. The energy above the hull mostly cancels these steps. These calculations overstate the lanthanides' contraction. In our r²SCAN tests against measured cells, insulators' volumes were typically 2% too large with Pr or Nd and 1 to 2% too small with Dy to Tm, against 0.5% too large with Y, La or Lu. Sm's empty 4f level may really lie below the conduction band, and narrow the gap.", "No moments survive from a start with parallel spins.", "The band gap is indirect, from a point near k = (0.27, 0.2, 0) to a point near k = (0.32, 0.32, 0.24). At their nearest, the two edges' k-points lie 0.18 Å⁻¹ apart. The least direct gap lies at a point near k = (0.3, 0.3, 0.18). Here k is in the reciprocal axes of the conventional cell.", "The earlier builds can't add it with PAW files that hold 4f electrons in the core. The two runs' gaps are 3.63 eV with the coupling and 4.44 eV without it, and the gap that is given adds that change to the ground state's own."], "on_the_method": {"known_error": "On compounds with a large volume per atom in our tests, it missed measured formation enthalpies by 0.06 eV per atom and volumes by 1.7% on average. Its competing phases and elements may have used any of our builds. Put on one zero, their energies agreed within 0.13 meV per atom in nine of ten, but about one magnetic run in fifty ended in another state."}}, "run_times": {"relaxation_and_ground_state": ["The learned potential PET-OMat, first guess at the structure, which DFT may not use (18 atoms): 13 s on 4 vCPUs (Intel Xeon).", "Our DFT code, r²SCAN+rVV10 single point (18 atoms, 18 k-points, spin-polarised): 41 s on 4 vCPUs (Intel Xeon).", "Our DFT code, r²SCAN+rVV10 relaxation, 3 runs (18 atoms): from 5 s (18 k-points, 2 steps) to 24 s (75 k-points, 2 steps) on 16 vCPUs (Intel Xeon), summing to 41 s.", "Our DFT code, r²SCAN+rVV10 single point with band energies, 3 runs (18 atoms, 18 k-points): from 9 s (bands at 12 k-points) to 21 s (bands at 25 k-points) on 16 vCPUs (Intel Xeon), summing to 45 s.", "Our DFT code, r²SCAN+rVV10 single point with band energies (18 atoms, 12 k-points, bands at 11 k-points): 19 s on 16 vCPUs (Intel Xeon).", "Our DFT code, r²SCAN+rVV10+SOC single point with band energies (18 atoms, 12 k-points, bands at 11 k-points, with a search for the band edges over many further k-points): 61 s on 16 vCPUs (Intel Xeon).", "Together these used 48 vCPU-minutes."]}}